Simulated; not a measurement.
{"formula": "Ba5Si2Te", "space_group": "I4/mcm", "property": "magnetic ground state among collinear orders", "method": {"name": "r²SCAN", "program": "dft", "known_error": "On metals with no moment on V to Ni or in an f shell in our tests, it told rightly whether a magnet has a net moment or is an antiferromagnet in 4 of 7, gave moments to 7 of 18 that have no magnetic order, and made weak magnets' moments several times too large. Its competing phases and elements may have used any of our builds. Put on one zero, their energies agreed within 0.13 meV per atom in nine of ten, but about one magnetic run in fifty ended in another state."}, "notes": ["The moments are spins alone, and a site's is that within a sphere whose radius is about 0.4 of its atom's shortest bond.", "A label such as Ba2 counts that element's sites, in the structure's order.", "The values with spin–orbit coupling rest on a further run, with no atom moved and the spins started along c. All the others leave it out.", "The polarisation is averaged over about 0.1 eV."], "caution": "Some of these results are doubtful; see the notes after them.", "structure": {"cell": {"a": 8.776, "c": 16.099}, "sites": [["Ba", "4c", 0, 0, 0], ["Ba", "16l", 0.1707, 0.6707, 0.1399], ["Si", "8h", 0.3956, 0.8956, 0], ["Te", "4a", 0, 0, 0.25]], "relaxed_in": "r²SCAN", "starting_structure": "a calculated one from the Alexandria database"}, "values": {"magnetic_order": "ferromagnetic", "kind_of_order_is_decided_in_this_method": true, "net_moment_μB_per_formula_unit": 1.27, "magnetisation_T": 0.048, "site_moments_μB": {"Ba2": 0.08}, "spin_polarisation_at_fermi_level_percent": 0, "with_spin_orbit": {"net_spin_moment_μB_per_formula_unit": 1.31}, "without_it_on_the_same_k_points": {"net_spin_moment_μB_per_formula_unit": 1.31}, "list_of_orders": [{"order": "parallel spins", "energy_meV_per_magnetic_atom": 0}, {"order": "no moments", "energy_meV_per_magnetic_atom": 17.8}]}, "ground_state": {"method": "r²SCAN", "program": "dft", "energy_above_hull_meV_per_atom": 78}, "notes_on_the_results": {"notes": ["By their coarse meshes of k-points, the list's energies can be several meV off.", "DFT often gives a metal weak moments that the real one lacks, so this one's may not be real.", "This is the lowest state found from seven collinear starts. The list's distances and energies, per magnetic atom, are from rougher runs with fewer k-points, on the structure relaxed from parallel spins. With the two compared states relaxed and with the full k-points, the best other state lies 15.2 meV per magnetic atom higher. Most of the moment lies outside the spheres of the atoms that count as magnetic, so these energies aren't couplings between those atoms' spins. The atoms that count as magnetic here are 4/5 of the Ba."]}}